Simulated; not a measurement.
{"formula": "MgRu2Al2", "space_group": "P4/mbm", "property": "Bader charges", "method": {"name": "r²SCAN, with Bader's analysis of the density", "program": "our DFT code", "known_error": "In our tests on over 100 crystals, our DFT code's and VASP's mean charges of an element differed by 0.01 e in the median, and by about 0.3 e at most, in perchlorates, where our DFT code's match a calculation with all the electrons."}, "notes": ["A Bader charge is not an oxidation state: in a salt it's usually smaller, and in an alloy it also counts how the atoms share the space.", "Our own script averages the atoms' charges, and gives any maximum of the density on a bond between two like atoms of a non-metal or metalloid to those atoms.", "Electrons between the atoms, as in an electride, count as an atom's unless the density has a maximum there."], "values": {"mean_charges_e": {"Mg": 1.59, "Ru": -2.47, "Al": 1.67}, "mean_basin_volumes_Å3": {"Mg": 5.6, "Ru": 26.7, "Al": 7.0}}, "structure": {"cell": {"a": 6.917, "c": 3.047}, "sites": [["Mg", "2a", 0, 0, 0], ["Ru", "4h", 0.1617, 0.6617, 0.5], ["Al", "4g", 0.3676, 0.8676, 0]], "relaxed_in": "r²SCAN", "starting_structure": "a calculated one from the Alexandria database"}, "ground_state": {"method": "r²SCAN", "program": "our DFT code", "energy_above_hull_meV_per_atom": 82, "magnetic_order": "none"}, "run_times": {"this_property": ["Our DFT code, r²SCAN single point with Bader charges (10 atoms, 550 k-points): 45 s on 4 vCPUs (Intel Xeon)."]}}